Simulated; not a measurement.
{"formula": "CaCdSn", "space_group": "P-62m", "property": "surface energy and work function", "of": {"face": "(1 0 -1 0)", "terminations": ["Cd, with Sn at 0.54 Å beneath it as cut", "CaCdSn, with Cd at 1.67 Å beneath it as cut"]}, "method": {"name": "r²SCAN on a slab", "program": "dft", "known_error": "In our r²SCAN tests, work functions were 0.2 eV too low on average and up to 0.7 (37 faces of 16 crystals), and five elements' mean surface energies within 21% of measurement; compounds' are untested."}, "notes": ["The surface stress is rough: in our test on one face of a metal, it went from 0.8 to 1.9 N/m with the mesh and the thickness.", "The cut breaks 11.1 Ca–Cd (3.68 Å), 8.4 Ca–Sn (3.26 to 3.27 Å), 8.4 Cd–Sn (2.92 to 3.04 Å), 5.6 Ca–Ca (3.96 Å) and 5.6 Cd–Cd (3.35 Å) bonds per nm², for the two new faces together.", "The slab's two sides differ, so its energy and stress are their means, and any pair of numbers is in the order of the terminations.", "The slab is bare and stoichiometric. A learned potential (PET-OMat) chose its cut and starting positions, from which r²SCAN relaxed it, with its middle held. A reconstruction may have been missed, and no other thickness was tried.", "The values leave out spin–orbit coupling.", "The remaining notes are on the crystal's structure and ground state.", "A real form can lie above another if it is made at high pressure or temperature. DFT can also misrank two forms, as r²SCAN puts rutile above anatase, and hcp Co above bcc."], "caution": "The crystal's structure or ground state is in some doubt; see the notes after the results.", "structure": {"cell": {"a": 7.664, "c": 4.686}, "sites": [["Ca", "3f", 0.4251, 0, 0], ["Cd", "3g", 0.7478, 0, 0.5], ["Sn", "1a", 0, 0, 0], ["Sn", "2d", "1/3", "2/3", 0.5]], "relaxed_in": "r²SCAN", "starting_structure": "a calculated one from the Materials Project", "slab": {"atoms": 18, "thickness_A": 13.3, "surface_cell": {"a": 4.69, "b": 7.66, "gamma": 90.0}}}, "values": {"mean_surface_energy_J_per_m2": 0.88, "work_function_eV": [3.98, 3.58], "mean_tensile_surface_stress_averaged_over_directions_N_per_m": 0.4, "outer_atoms_move_out_from_slab_middle_A": [{"Cd": -0.17}, {"Ca": -0.09, "Sn": 0.18, "Cd": -0.26}]}, "ground_state": {"method": "r²SCAN", "program": "dft", "energy_above_hull_meV_per_atom": 14, "magnetic_order": "none"}, "notes_on_the_results": {"notes": ["Another cut of this face gives 0.89 J/m², as the mean of its two sides.", "Another cut of this face gives 0.91 J/m².", "The remaining notes are on the crystal's structure and ground state.", "The crystal lies 14 meV per atom above another structure of this formula, one built by analogy with a form of CaHgSn, in space group P6_3mc."]}, "run_times": {"this_property": ["The learned potential PET-OMat, first guess at the structure, which DFT may not use (9 atoms): 7 s on 4 vCPUs (AMD EPYC).", "The learned potential PET-OMat, screening and relaxations of candidate slabs, 3 runs (at most 112 atoms): from 24 s (1 face) to 4.1 min (11 faces) on 16 vCPUs (AMD EPYC), summing to 5.2 min.", "r²SCAN relaxation in a fixed cell, 6 runs (cell with vacuum): from 23 s (18 atoms, 40 k-points, 5 steps) to 7.5 min (72 atoms, 15 k-points, 7 steps) on 16 vCPUs (AMD EPYC), summing to 13 min.", "r²SCAN single point, 8 runs: from 31 s (27 atoms, 64 k-points, cell with vacuum) to 7.6 min (72 atoms, 28 k-points, cell with vacuum) on 16 vCPUs (AMD EPYC), summing to 16 min.", "r²SCAN single point, 3 runs (9 atoms): from 37 s (896 k-points) to 2.0 min (960 k-points) on 4 vCPUs (AMD EPYC), summing to 4.5 min.", "Together these used 9.4 vCPU-hours.", "These runs were for 6 cuts of its faces together."]}}